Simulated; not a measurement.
{"formula": "Y5AgAu4", "space_group": "P4/mmm", "property": "Bader charges", "method": {"name": "r²SCAN, with Bader's analysis of the density", "program": "our DFT code", "known_error": "In our tests on over 100 crystals, our DFT code's and VASP's mean charges of an element differed by 0.01 e in the median, and by about 0.3 e at most, in perchlorates, where our DFT code's match a calculation with all the electrons."}, "notes": ["Sites are numbered by element in the order of the structure's list, and are given only where an element's atoms differ by 0.05 e or more.", "A Bader charge is not an oxidation state: in a salt it's usually smaller, and in an alloy it also counts how the atoms share the space.", "Our own script averages the atoms' charges, and gives any maximum of the density on a bond between two like atoms of a non-metal or metalloid to those atoms.", "Electrons between the atoms, as in an electride, count as an atom's unless the density has a maximum there.", "The values leave out spin–orbit coupling."], "values": {"mean_charges_e": {"Y": 1.71, "Ag": -1.47, "Au": -1.77}, "charges_of_unlike_sites_e": {"Y1": 1.74, "Y2": 1.73, "Y3": 1.67}, "mean_basin_volumes_Å3": {"Y": 15.9, "Ag": 29.5, "Au": 30.8}}, "structure": {"cell": {"a": 3.597, "c": 17.937}, "sites": [["Y", "1a", 0, 0, 0], ["Y", "2g", 0, 0, 0.1986], ["Y", "2g", 0, 0, 0.3968], ["Ag", "1d", 0.5, 0.5, 0.5], ["Au", "2h", 0.5, 0.5, 0.0999], ["Au", "2h", 0.5, 0.5, 0.3005]], "relaxed_in": "r²SCAN", "starting_structure": "a calculated one from the Alexandria database"}, "ground_state": {"method": "r²SCAN", "program": "our DFT code", "energy_above_hull_meV_per_atom": 29, "magnetic_order": "none"}, "run_times": {"this_property": ["Our DFT code, r²SCAN single point with Bader charges (10 atoms, 392 k-points): 28 s on 4 vCPUs (AMD EPYC)."]}}